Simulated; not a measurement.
{"formula": "La4Ag3In2", "space_group": "C2/m", "property": "magnetic moments under pressure", "method": {"name": "r²SCAN, from cells of slightly less and more volume with the shape and atoms relaxed, at 0 K", "program": "dft", "known_error": "In our tests of r²SCAN on three strongly magnetic metals, the net moment's fall with pressure was within 12% of the measured one in two of them, but three times too small in YFe₂, and in 29 crystals whose d ln m/d ln V was 1 or more, another meta-GGA found no magnetic order in half, and typically differed by a factor of two in the rest."}, "caution": "The crystal's structure or ground state is in some doubt; see the notes after the results.", "structure": {"cell": {"a": 10.675, "b": 5.149, "c": 9.436, "beta": 106.27}, "sites": [["La", "4i", 0.0669, 0, 0.3556], ["La", "4i", 0.3606, 0, 0.1019], ["Ag", "2a", 0, 0, 0], ["Ag", "4i", 0.3668, 0, 0.4369], ["In", "4i", 0.2661, 0, 0.7265]], "relaxed_in": "r²SCAN", "starting_structure": "a calculated one from the Alexandria database"}, "values": {"log_moment_slope_with_log_volume": 0.78, "hydrostatic_bulk_modulus_GPa": 46.7}, "ground_state": {"method": "r²SCAN", "program": "dft", "energy_above_hull_meV_per_atom": 41, "magnetic_order": "ferromagnetic", "kind_of_order_is_decided_in_this_method": false}, "notes_on_the_results": {"notes": ["With 2% less and more volume (steps of 0.02 in ln V), and the shape and atoms relaxed, in the same magnetic order, the pressure changes by +0.97 and −0.90 GPa, which is a bulk modulus of 46.7 GPa. Each 1% of volume changes a by 0.33%, b by 0.30% and c by 0.25%, and the angles too.", "The integral of the spin density's size, which is 0.12 μB per atom, changes by −1.80% when squeezed and by +1.31% when stretched, so d ln m/d ln V is 0.78. The net moment changes by −0.009 and +0.005 μB per formula unit.", "The remaining notes are on the crystal's structure and ground state.", "The magnetic order is undecided, since the lowest states are too close to rank with confidence. DFT often gives a metal weak moments that the real one lacks, so this one's may not be real."]}, "run_times": {"this_property": ["r²SCAN relaxation in a fixed cell, 9 runs (9 atoms, 384 k-points, spin-polarised): from 56 s (2 steps) to 2.1 min (4 steps) on 16 vCPUs (Intel Xeon), summing to 12 min."]}}